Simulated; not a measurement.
{"series": "On GaF₃(01-12) at its sixfold site, one Ga atom takes one Br after another", "what_changes": "their number", "about": "These values are gathered from the members' own records, and the series may have further members that aren't given here. A pair of members is compared in the methods that have both. The methods disagree on it if two put it in opposite orders, each by more than any stated margin, and it's otherwise too close to tell if one is within that margin. Signs are counted likewise. A percentage is null where the mean size is within the margin. Agreement between methods doesn't show that they're right.", "quantities": [{"quantity": "the energy to take up the last ligand from its acid, in eV", "methods_and_checks": ["A model of a step in thermal atomic layer etching. Materials and reagents are varied systematically, so this pair needn't be a known or workable etch. Each value is the energy of its equation's right side less the left, so a large positive one is a very unfavourable step. What isn't in square brackets is a gas. Each gas is the one written molecule, though some would condense or form dimers, as those of Al and Ga do strongly. Plane-wave PAW DFT, with no zero-point terms. Learned potentials proposed the structures, r²SCAN+rVV10 converged them, and any other method is a single point on those. RPBE has no dispersion term, so can put a state that dispersion binds, as it does a large adsorbed molecule, far too high. This sort missed our check against the temperatures at which chlorosilanes and TiCl₄ begin to etch fluoride powders, which tests only an order. Over 17 cases, the energy of an atom's whole removal from one flat face in r²SCAN+rVV10 put 28 of 38 like pairs (74%) in the measured order, where the mark was 75% and chance gives 50%. Those cases rest on seven slabs, and no other ligand or sort of surface was tested. With two or more ligands on the atom, one search alone can miss a far lower form. "], "members": [{"member": "1", "note": "[surface] + HBr → [Ga with 1 Br] + HF.", "r²SCAN+rVV10": -0.32, "HSE06-D3(BJ)": -0.45, "rev-vdW-DF2": -0.36, "RPBE": -0.21, "ωB97M-V": -0.37}, {"member": "2", "note": "[Ga with 1 Br] + HBr → [Ga with 2 Br] + HF. By a learned potential, the surface with 2 Br on its Ga atom and 2 F fewer is metastable by about 0.5 eV.", "r²SCAN+rVV10": -0.01, "HSE06-D3(BJ)": -0.09, "rev-vdW-DF2": -0.04, "RPBE": 0.38, "ωB97M-V": 0.02}, {"member": "3", "note": "[Ga with 2 Br] + HBr → [Ga with 3 Br] + HF. By a learned potential, the surface with 3 Br on its Ga atom and 3 F fewer is metastable by about 1.0 eV.", "r²SCAN+rVV10": 0.72, "HSE06-D3(BJ)": 0.58, "rev-vdW-DF2": 0.53, "RPBE": 0.63, "ωB97M-V": 0.71}], "agreement": {"margin": 0.03, "all methods but RPBE": {"on_each_member's_sign": {"agree": 2, "disagree": 0, "too_close_to_tell": 1}, "on_each_pair's_order": {"agree": 3, "disagree": 0}}, "all methods": {"on_each_member's_sign": {"agree": 2, "disagree": 1}, "on_each_pair's_order": {"agree": 3, "disagree": 0}}, "HSE06-D3(BJ) against r²SCAN+rVV10": {"on_each_member's_sign": {"agree": 2, "disagree": 0, "too_close_to_tell": 1}, "on_each_pair's_order": {"agree": 3, "disagree": 0}, "mean_difference": -0.117, "mean_absolute_difference_as_percent_of_the_mean_size": 33.3, "mean_absolute_difference_in_changes_between_members_as_percent_of_their_mean_size": 5.8}, "rev-vdW-DF2 against r²SCAN+rVV10": {"on_each_member's_sign": {"agree": 2, "disagree": 0, "too_close_to_tell": 1}, "on_each_pair's_order": {"agree": 3, "disagree": 0}, "mean_difference": -0.0867, "mean_absolute_difference_as_percent_of_the_mean_size": 24.8, "mean_absolute_difference_in_changes_between_members_as_percent_of_their_mean_size": 15.4}, "ωB97M-V against r²SCAN+rVV10": {"on_each_member's_sign": {"agree": 2, "disagree": 0, "too_close_to_tell": 1}, "on_each_pair's_order": {"agree": 3, "disagree": 0}, "mean_difference": -0.01, "mean_absolute_difference_as_percent_of_the_mean_size": 8.6, "mean_absolute_difference_in_changes_between_members_as_percent_of_their_mean_size": 7.7}, "RPBE against r²SCAN+rVV10": {"on_each_member's_sign": {"agree": 2, "disagree": 0, "too_close_to_tell": 1}, "on_each_pair's_order": {"agree": 3, "disagree": 0}, "mean_difference": 0.137, "mean_absolute_difference_as_percent_of_the_mean_size": 56.2, "mean_absolute_difference_in_changes_between_members_as_percent_of_their_mean_size": 46.2}}}, {"quantity": "the energy for the atom to leave with its ligands, in eV", "methods_and_checks": ["A model of a step in thermal atomic layer etching. Materials and reagents are varied systematically, so this pair needn't be a known or workable etch. Each value is the energy of its equation's right side less the left, so a large positive one is a very unfavourable step. What isn't in square brackets is a gas. Each gas is the one written molecule, though some would condense or form dimers, as those of Al and Ga do strongly. Plane-wave PAW DFT, with no zero-point terms. Learned potentials proposed the structures, r²SCAN+rVV10 converged them, and any other method is a single point on those. RPBE has no dispersion term, so can put a state that dispersion binds, as it does a large adsorbed molecule, far too high. This sort missed our check against the temperatures at which chlorosilanes and TiCl₄ begin to etch fluoride powders, which tests only an order. Over 17 cases, the energy of an atom's whole removal from one flat face in r²SCAN+rVV10 put 28 of 38 like pairs (74%) in the measured order, where the mark was 75% and chance gives 50%. Those cases rest on seven slabs, and no other ligand or sort of surface was tested. With two or more ligands on the atom, one search alone can miss a far lower form. "], "members": [{"member": "1", "note": "[Ga with 1 Br] → [vacancy] + GaF₂Br. In r²SCAN+rVV10 the vacancy can heal by 1.0 eV.", "r²SCAN+rVV10": 4.42, "HSE06-D3(BJ)": 3.93, "rev-vdW-DF2": 3.42, "RPBE": 1.72, "ωB97M-V": 4.19}, {"member": "2", "note": "[Ga with 2 Br] → [vacancy] + GaFBr₂. By a learned potential, the surface with 2 Br on its Ga atom and 2 F fewer is metastable by about 0.5 eV. In r²SCAN+rVV10 the vacancy can heal by 1.0 eV.", "r²SCAN+rVV10": 3.92, "HSE06-D3(BJ)": 3.42, "rev-vdW-DF2": 2.97, "RPBE": 0.84, "ωB97M-V": 3.64}, {"member": "3", "note": "[Ga with 3 Br] → [vacancy] + GaBr₃. By a learned potential, the surface with 3 Br on its Ga atom and 3 F fewer is metastable by about 1.0 eV. In r²SCAN+rVV10 the vacancy can heal by 1.0 eV.", "r²SCAN+rVV10": 2.72, "HSE06-D3(BJ)": 2.26, "rev-vdW-DF2": 1.97, "RPBE": -0.25, "ωB97M-V": 2.44}], "agreement": {"margin": 0.03, "all methods but RPBE": {"on_each_member's_sign": {"agree": 3, "disagree": 0}, "on_each_pair's_order": {"agree": 3, "disagree": 0}}, "all methods": {"on_each_member's_sign": {"agree": 2, "disagree": 1}, "on_each_pair's_order": {"agree": 3, "disagree": 0}}, "HSE06-D3(BJ) against r²SCAN+rVV10": {"on_each_member's_sign": {"agree": 3, "disagree": 0}, "on_each_pair's_order": {"agree": 3, "disagree": 0}, "mean_difference": -0.483, "mean_absolute_difference_as_percent_of_the_mean_size": 13.1, "mean_absolute_difference_in_changes_between_members_as_percent_of_their_mean_size": 2.4}, "rev-vdW-DF2 against r²SCAN+rVV10": {"on_each_member's_sign": {"agree": 3, "disagree": 0}, "on_each_pair's_order": {"agree": 3, "disagree": 0}, "mean_difference": -0.9, "mean_absolute_difference_as_percent_of_the_mean_size": 24.4, "mean_absolute_difference_in_changes_between_members_as_percent_of_their_mean_size": 14.7}, "ωB97M-V against r²SCAN+rVV10": {"on_each_member's_sign": {"agree": 3, "disagree": 0}, "on_each_pair's_order": {"agree": 3, "disagree": 0}, "mean_difference": -0.263, "mean_absolute_difference_as_percent_of_the_mean_size": 7.1, "mean_absolute_difference_in_changes_between_members_as_percent_of_their_mean_size": 2.9}, "RPBE against r²SCAN+rVV10": {"on_each_member's_sign": {"agree": 2, "disagree": 1}, "on_each_pair's_order": {"agree": 3, "disagree": 0}, "mean_difference": -2.92, "mean_absolute_difference_as_percent_of_the_mean_size": 79.1, "mean_absolute_difference_in_changes_between_members_as_percent_of_their_mean_size": 22.4}}}, {"quantity": "the energy of the whole removal from this site, in eV", "methods_and_checks": ["A model of a step in thermal atomic layer etching. Materials and reagents are varied systematically, so this pair needn't be a known or workable etch. Each value is the energy of its equation's right side less the left, so a large positive one is a very unfavourable step. What isn't in square brackets is a gas. Each gas is the one written molecule, though some would condense or form dimers, as those of Al and Ga do strongly. Plane-wave PAW DFT, with no zero-point terms. Learned potentials proposed the structures, r²SCAN+rVV10 converged them, and any other method is a single point on those. RPBE has no dispersion term, so can put a state that dispersion binds, as it does a large adsorbed molecule, far too high. This sort missed our check against the temperatures at which chlorosilanes and TiCl₄ begin to etch fluoride powders, which tests only an order. Over 17 cases, the energy of an atom's whole removal from one flat face in r²SCAN+rVV10 put 28 of 38 like pairs (74%) in the measured order, where the mark was 75% and chance gives 50%. Those cases rest on seven slabs, and no other ligand or sort of surface was tested. With two or more ligands on the atom, one search alone can miss a far lower form. "], "members": [{"member": "1", "note": "[surface] + HBr → [vacancy] + GaF₂Br + HF. In r²SCAN+rVV10 the vacancy can heal by 1.0 eV.", "r²SCAN+rVV10": 4.1, "HSE06-D3(BJ)": 3.47, "rev-vdW-DF2": 3.07, "RPBE": 1.51, "ωB97M-V": 3.81}, {"member": "2", "note": "[surface] + 2 HBr → [vacancy] + GaFBr₂ + 2 HF. In r²SCAN+rVV10 the vacancy can heal by 1.0 eV.", "r²SCAN+rVV10": 3.58, "HSE06-D3(BJ)": 2.88, "rev-vdW-DF2": 2.57, "RPBE": 1.01, "ωB97M-V": 3.29}, {"member": "3", "note": "[surface] + 3 HBr → [vacancy] + GaBr₃ + 3 HF. In r²SCAN+rVV10 the vacancy can heal by 1.0 eV.", "r²SCAN+rVV10": 3.1, "HSE06-D3(BJ)": 2.29, "rev-vdW-DF2": 2.1, "RPBE": 0.55, "ωB97M-V": 2.8}], "agreement": {"margin": 0.03, "all methods but RPBE": {"on_each_member's_sign": {"agree": 3, "disagree": 0}, "on_each_pair's_order": {"agree": 3, "disagree": 0}}, "all methods": {"on_each_member's_sign": {"agree": 3, "disagree": 0}, "on_each_pair's_order": {"agree": 3, "disagree": 0}}, "HSE06-D3(BJ) against r²SCAN+rVV10": {"on_each_member's_sign": {"agree": 3, "disagree": 0}, "on_each_pair's_order": {"agree": 3, "disagree": 0}, "mean_difference": -0.713, "mean_absolute_difference_as_percent_of_the_mean_size": 19.9, "mean_absolute_difference_in_changes_between_members_as_percent_of_their_mean_size": 18.0}, "rev-vdW-DF2 against r²SCAN+rVV10": {"on_each_member's_sign": {"agree": 3, "disagree": 0}, "on_each_pair's_order": {"agree": 3, "disagree": 0}, "mean_difference": -1.01, "mean_absolute_difference_as_percent_of_the_mean_size": 28.2, "mean_absolute_difference_in_changes_between_members_as_percent_of_their_mean_size": 3.0}, "ωB97M-V against r²SCAN+rVV10": {"on_each_member's_sign": {"agree": 3, "disagree": 0}, "on_each_pair's_order": {"agree": 3, "disagree": 0}, "mean_difference": -0.293, "mean_absolute_difference_as_percent_of_the_mean_size": 8.2, "mean_absolute_difference_in_changes_between_members_as_percent_of_their_mean_size": 1.0}, "RPBE against r²SCAN+rVV10": {"on_each_member's_sign": {"agree": 3, "disagree": 0}, "on_each_pair's_order": {"agree": 3, "disagree": 0}, "mean_difference": -2.57, "mean_absolute_difference_as_percent_of_the_mean_size": 71.5, "mean_absolute_difference_in_changes_between_members_as_percent_of_their_mean_size": 4.0}}}, {"quantity": "the energy of the whole removal from the bulk crystal, in eV", "methods_and_checks": ["A model of a step in thermal atomic layer etching. Materials and reagents are varied systematically, so this pair needn't be a known or workable etch. Each value is the energy of its equation's right side less the left, so a large positive one is a very unfavourable step. What isn't in square brackets is a gas. Each gas is the one written molecule, though some would condense or form dimers, as those of Al and Ga do strongly. Plane-wave PAW DFT, with no zero-point terms. Learned potentials proposed the structures, r²SCAN+rVV10 converged them, and any other method is a single point on those. RPBE has no dispersion term, so can put a state that dispersion binds, as it does a large adsorbed molecule, far too high. This sort missed our check against the temperatures at which chlorosilanes and TiCl₄ begin to etch fluoride powders, which tests only an order. Over 17 cases, the energy of an atom's whole removal from one flat face in r²SCAN+rVV10 put 28 of 38 like pairs (74%) in the measured order, where the mark was 75% and chance gives 50%. Those cases rest on seven slabs, and no other ligand or sort of surface was tested. With two or more ligands on the atom, one search alone can miss a far lower form. "], "members": [{"member": "1", "note": "[Ga's share of the crystal] + HBr → GaF₂Br + HF.", "r²SCAN+rVV10": 2.36, "HSE06-D3(BJ)": 1.9, "rev-vdW-DF2": 1.66, "RPBE": 0.59, "ωB97M-V": 2.18}, {"member": "2", "note": "[Ga's share of the crystal] + 2 HBr → GaFBr₂ + 2 HF.", "r²SCAN+rVV10": 1.84, "HSE06-D3(BJ)": 1.3, "rev-vdW-DF2": 1.16, "RPBE": 0.09, "ωB97M-V": 1.66}, {"member": "3", "note": "[Ga's share of the crystal] + 3 HBr → GaBr₃ + 3 HF.", "r²SCAN+rVV10": 1.36, "HSE06-D3(BJ)": 0.72, "rev-vdW-DF2": 0.69, "RPBE": -0.37, "ωB97M-V": 1.16}], "agreement": {"margin": 0.03, "all methods but RPBE": {"on_each_member's_sign": {"agree": 3, "disagree": 0}, "on_each_pair's_order": {"agree": 3, "disagree": 0}}, "all methods": {"on_each_member's_sign": {"agree": 2, "disagree": 1}, "on_each_pair's_order": {"agree": 3, "disagree": 0}}, "HSE06-D3(BJ) against r²SCAN+rVV10": {"on_each_member's_sign": {"agree": 3, "disagree": 0}, "on_each_pair's_order": {"agree": 3, "disagree": 0}, "mean_difference": -0.547, "mean_absolute_difference_as_percent_of_the_mean_size": 29.5, "mean_absolute_difference_in_changes_between_members_as_percent_of_their_mean_size": 18.0}, "rev-vdW-DF2 against r²SCAN+rVV10": {"on_each_member's_sign": {"agree": 3, "disagree": 0}, "on_each_pair's_order": {"agree": 3, "disagree": 0}, "mean_difference": -0.683, "mean_absolute_difference_as_percent_of_the_mean_size": 36.9, "mean_absolute_difference_in_changes_between_members_as_percent_of_their_mean_size": 3.0}, "ωB97M-V against r²SCAN+rVV10": {"on_each_member's_sign": {"agree": 3, "disagree": 0}, "on_each_pair's_order": {"agree": 3, "disagree": 0}, "mean_difference": -0.187, "mean_absolute_difference_as_percent_of_the_mean_size": 10.1, "mean_absolute_difference_in_changes_between_members_as_percent_of_their_mean_size": 2.0}, "RPBE against r²SCAN+rVV10": {"on_each_member's_sign": {"agree": 2, "disagree": 1}, "on_each_pair's_order": {"agree": 3, "disagree": 0}, "mean_difference": -1.75, "mean_absolute_difference_as_percent_of_the_mean_size": 94.4, "mean_absolute_difference_in_changes_between_members_as_percent_of_their_mean_size": 4.0}}}, {"quantity": "the energy to take up the last ligand from another reagent, in eV", "methods_and_checks": ["A model of a step in thermal atomic layer etching. Materials and reagents are varied systematically, so this pair needn't be a known or workable etch. Each value is the energy of its equation's right side less the left, so a large positive one is a very unfavourable step. What isn't in square brackets is a gas. Each gas is the one written molecule, though some would condense or form dimers, as those of Al and Ga do strongly. Plane-wave PAW DFT, with no zero-point terms. Learned potentials proposed the structures, r²SCAN+rVV10 converged them, and any other method is a single point on those. RPBE has no dispersion term, so can put a state that dispersion binds, as it does a large adsorbed molecule, far too high. This sort missed our check against the temperatures at which chlorosilanes and TiCl₄ begin to etch fluoride powders, which tests only an order. Over 17 cases, the energy of an atom's whole removal from one flat face in r²SCAN+rVV10 put 28 of 38 like pairs (74%) in the measured order, where the mark was 75% and chance gives 50%. Those cases rest on seven slabs, and no other ligand or sort of surface was tested. With two or more ligands on the atom, one search alone can miss a far lower form. "], "members": [{"member": "1", "note": "[surface] + SiBr₄ → [Ga with 1 Br] + SiFBr₃.", "r²SCAN+rVV10": -0.87, "HSE06-D3(BJ)": -0.86, "rev-vdW-DF2": -0.84, "RPBE": -0.67, "ωB97M-V": -0.91}, {"member": "2", "note": "[Ga with 1 Br] + SiBr₄ → [Ga with 2 Br] + SiFBr₃. By a learned potential, the surface with 2 Br on its Ga atom and 2 F fewer is metastable by about 0.5 eV.", "r²SCAN+rVV10": -0.56, "HSE06-D3(BJ)": -0.5, "rev-vdW-DF2": -0.52, "RPBE": -0.08, "ωB97M-V": -0.51}, {"member": "3", "note": "[Ga with 2 Br] + SiBr₄ → [Ga with 3 Br] + SiFBr₃. By a learned potential, the surface with 3 Br on its Ga atom and 3 F fewer is metastable by about 1.0 eV.", "r²SCAN+rVV10": 0.18, "HSE06-D3(BJ)": 0.18, "rev-vdW-DF2": 0.05, "RPBE": 0.17, "ωB97M-V": 0.17}], "agreement": {"margin": 0.03, "all methods but RPBE": {"on_each_member's_sign": {"agree": 3, "disagree": 0}, "on_each_pair's_order": {"agree": 3, "disagree": 0}}, "all methods": {"on_each_member's_sign": {"agree": 3, "disagree": 0}, "on_each_pair's_order": {"agree": 3, "disagree": 0}}, "HSE06-D3(BJ) against r²SCAN+rVV10": {"on_each_member's_sign": {"agree": 3, "disagree": 0}, "on_each_pair's_order": {"agree": 3, "disagree": 0}, "mean_difference": 0.0233, "mean_absolute_difference_as_percent_of_the_mean_size": 4.3, "mean_absolute_difference_in_changes_between_members_as_percent_of_their_mean_size": 5.7}, "rev-vdW-DF2 against r²SCAN+rVV10": {"on_each_member's_sign": {"agree": 3, "disagree": 0}, "on_each_pair's_order": {"agree": 3, "disagree": 0}, "mean_difference": -0.02, "mean_absolute_difference_as_percent_of_the_mean_size": 12.4, "mean_absolute_difference_in_changes_between_members_as_percent_of_their_mean_size": 16.2}, "ωB97M-V against r²SCAN+rVV10": {"on_each_member's_sign": {"agree": 3, "disagree": 0}, "on_each_pair's_order": {"agree": 3, "disagree": 0}, "mean_difference": 0.0, "mean_absolute_difference_as_percent_of_the_mean_size": 6.2, "mean_absolute_difference_in_changes_between_members_as_percent_of_their_mean_size": 8.6}, "RPBE against r²SCAN+rVV10": {"on_each_member's_sign": {"agree": 3, "disagree": 0}, "on_each_pair's_order": {"agree": 3, "disagree": 0}, "mean_difference": 0.223, "mean_absolute_difference_as_percent_of_the_mean_size": 42.9, "mean_absolute_difference_in_changes_between_members_as_percent_of_their_mean_size": 46.7}}}, {"quantity": "the energy of the whole removal from this site by that reagent, in eV", "methods_and_checks": ["A model of a step in thermal atomic layer etching. Materials and reagents are varied systematically, so this pair needn't be a known or workable etch. Each value is the energy of its equation's right side less the left, so a large positive one is a very unfavourable step. What isn't in square brackets is a gas. Each gas is the one written molecule, though some would condense or form dimers, as those of Al and Ga do strongly. Plane-wave PAW DFT, with no zero-point terms. Learned potentials proposed the structures, r²SCAN+rVV10 converged them, and any other method is a single point on those. RPBE has no dispersion term, so can put a state that dispersion binds, as it does a large adsorbed molecule, far too high. This sort missed our check against the temperatures at which chlorosilanes and TiCl₄ begin to etch fluoride powders, which tests only an order. Over 17 cases, the energy of an atom's whole removal from one flat face in r²SCAN+rVV10 put 28 of 38 like pairs (74%) in the measured order, where the mark was 75% and chance gives 50%. Those cases rest on seven slabs, and no other ligand or sort of surface was tested. With two or more ligands on the atom, one search alone can miss a far lower form. "], "members": [{"member": "1", "note": "[surface] + SiBr₄ → [vacancy] + GaF₂Br + SiFBr₃. In r²SCAN+rVV10 the vacancy can heal by 1.0 eV.", "r²SCAN+rVV10": 3.55, "HSE06-D3(BJ)": 3.07, "rev-vdW-DF2": 2.59, "RPBE": 1.05, "ωB97M-V": 3.28}, {"member": "2", "note": "[surface] + 2 SiBr₄ → [vacancy] + GaFBr₂ + 2 SiFBr₃. In r²SCAN+rVV10 the vacancy can heal by 1.0 eV.", "r²SCAN+rVV10": 2.48, "HSE06-D3(BJ)": 2.07, "rev-vdW-DF2": 1.6, "RPBE": 0.09, "ωB97M-V": 2.22}, {"member": "3", "note": "[surface] + 3 SiBr₄ → [vacancy] + GaBr₃ + 3 SiFBr₃. In r²SCAN+rVV10 the vacancy can heal by 1.0 eV.", "r²SCAN+rVV10": 1.46, "HSE06-D3(BJ)": 1.08, "rev-vdW-DF2": 0.65, "RPBE": -0.82, "ωB97M-V": 1.19}], "agreement": {"margin": 0.03, "all methods but RPBE": {"on_each_member's_sign": {"agree": 3, "disagree": 0}, "on_each_pair's_order": {"agree": 3, "disagree": 0}}, "all methods": {"on_each_member's_sign": {"agree": 2, "disagree": 1}, "on_each_pair's_order": {"agree": 3, "disagree": 0}}, "HSE06-D3(BJ) against r²SCAN+rVV10": {"on_each_member's_sign": {"agree": 3, "disagree": 0}, "on_each_pair's_order": {"agree": 3, "disagree": 0}, "mean_difference": -0.423, "mean_absolute_difference_as_percent_of_the_mean_size": 17.0, "mean_absolute_difference_in_changes_between_members_as_percent_of_their_mean_size": 4.8}, "rev-vdW-DF2 against r²SCAN+rVV10": {"on_each_member's_sign": {"agree": 3, "disagree": 0}, "on_each_pair's_order": {"agree": 3, "disagree": 0}, "mean_difference": -0.883, "mean_absolute_difference_as_percent_of_the_mean_size": 35.4, "mean_absolute_difference_in_changes_between_members_as_percent_of_their_mean_size": 7.2}, "ωB97M-V against r²SCAN+rVV10": {"on_each_member's_sign": {"agree": 3, "disagree": 0}, "on_each_pair's_order": {"agree": 3, "disagree": 0}, "mean_difference": -0.267, "mean_absolute_difference_as_percent_of_the_mean_size": 10.7, "mean_absolute_difference_in_changes_between_members_as_percent_of_their_mean_size": 0.5}, "RPBE against r²SCAN+rVV10": {"on_each_member's_sign": {"agree": 2, "disagree": 1}, "on_each_pair's_order": {"agree": 3, "disagree": 0}, "mean_difference": -2.39, "mean_absolute_difference_as_percent_of_the_mean_size": 95.7, "mean_absolute_difference_in_changes_between_members_as_percent_of_their_mean_size": 10.5}}}]}